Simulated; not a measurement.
{"formula": "PbCrSeO6", "space_group": "C2", "property": "refractive index and optical absorption", "method": {"name": "r²SCAN by independent particles, moved to HSE06's gap, without excitons, local fields, phonons or spin–orbit coupling", "program": "dft", "known_error": "We have no test on magnets, and in our tests on 54 other crystals with direct gaps over 1.2 eV, it missed the refractive index measured below the gap by 3% on average."}, "notes": ["The onsets share the error of HSE06's gap. In our tests on 44 magnetic insulators of 3d metals, HSE06 missed the measured gap, mostly an edge of absorption, by 0.7 eV on average, and was usually too wide.", "The remaining notes are on the crystal's structure and ground state.", "r²SCAN can choose the wrong magnetic order, or give one to a crystal that really has none."], "caution": "Some of these results are doubtful; see the notes after them.", "values": {"refractive_index_at_long_wavelengths": 2.29, "electronic_permittivity": 5.27, "refractive_index_at_589_nm": 2.38, "refractive_index_at_589_nm_by_polarisation": {"at 32° from c": 2.27, "at 29° from a": 2.46, "at 15° from b": 2.46}, "birefringence_at_long_wavelengths": 0.178, "birefringence_at_589_nm": 0.19, "abbe_number": null, "onset_of_direct_absorption_at_1_per_μm_eV": 2.02, "onset_above_band_gap_eV": 0.06, "onset_of_direct_absorption_at_10_per_μm_eV": 2.05, "direct_absorption_at_589_nm_per_μm": 13, "efficiency_of_an_ideal_solar_cell_0.5_μm_thick_by_direct_absorption_percent": 20.6}, "structure": {"cell": {"a": 5.035, "b": 8.472, "c": 5.406, "beta": 91.53}, "sites": [["Pb", "2a", 0, 0, 0], ["Cr", "2b", 0, 0.6693, 0.5], ["Se", "2b", 0, 0.3261, 0.5], ["O", "4c", 0.1163, 0.4855, 0.6903], ["O", "4c", 0.1814, 0.1879, 0.6915], ["O", "4c", 0.2065, 0.7992, 0.6948]], "relaxed_in": "r²SCAN", "starting_structure": "a calculated one from the Alexandria database"}, "ground_state": {"method": "r²SCAN", "program": "dft", "energy_above_hull_meV_per_atom": 111, "magnetic_order": "antiferromagnetic"}, "notes_on_the_results": {"notes": ["Every transition is moved up by 1.05 eV, which makes the least direct gap 2.02 eV, as in HSE06. The band gap in HSE06 is 1.96 eV, and without phonons nothing is absorbed between the two.", "The transition across r²SCAN's least direct gap is weak: its Kane energy 2|p|²/m is 0.05 eV, as a mean over polarisations. No transition at that point up to 3.0 eV higher has a mean Kane energy of 1 eV. But absorption is strong just above that gap, so the transition across the least direct gap doesn't describe the edge.", "Up to 9 eV, the mean ε₂, smoothed by 0.1 eV, has 5 peaks, of which the lowest in energy and the most prominent are 1.5 at 2.1 eV, 2.6 at 3.8 eV, 5.3 at 5.7 eV and 6.4 at 7.1 eV.", "Light of 589 nm lies above the direct gap, so the index there is the real part of a complex one, which we haven't tested and which can change fast with the wavelength. The mean index doesn't rise from 656 nm to 486, where it is 2.53 and 2.51, so it has no Abbe number.", "Sunlight (AM1.5G) offers 15.5 mA/cm² above the band gap of 1.96 eV, of which a film 500 nm thick on a mirror, with no reflection at its front, absorbs 13.5 by direct transitions. With only the radiative loss of a perfect absorber with that gap, a film's efficiency would be 20.6%. That is as uncertain as the absorption near the edge.", "The shift exceeds the gap that it corrects, so the strength of the absorption near the edge is uncertain. Where that absorption is strong, the index is uncertain too, even at long wavelengths. In a magnet one shift for all transitions is crude, and those within an ion's own shell, which colour many such crystals, are missing. If p, d or f levels of Pb form a band edge, spin–orbit coupling mixes them, which can brighten a weak or forbidden transition, though not one that parity forbids.", "The remaining notes are on the crystal's structure and ground state.", "Without a U, the gap in r²SCAN of a compound with moments on an open d shell can be several times too narrow."]}, "run_times": {"this_property": ["HSE06 single point with band energies (18 atoms, 32 k-points, bands at 9 k-points, spin-polarised): 54 s on 16 vCPUs (AMD EPYC).", "r²SCAN single point with independent-particle optics (18 atoms, 192 k-points, 142 bands, k·p interpolation between the k-points, spin-polarised): 2.9 min on 16 vCPUs (Intel Xeon).", "r²SCAN single point with independent-particle optics (18 atoms, 192 k-points, 1 k-point for the optics, 34 empty bands, spin-polarised): 92 s on 16 vCPUs (Intel Xeon).", "Together these used 86 vCPU-minutes."]}}